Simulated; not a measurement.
{"series": "Ions by the loss of X from Fe(CO)2X2, in the gas", "what_changes": "the ligand X", "about": "These values are gathered from the members' own records, and the series may have further members that aren't given here. A pair of members is compared in the methods that have both. The methods disagree on it if two put it in opposite orders, each by more than any stated margin, and it's otherwise too close to tell if one is within that margin. Signs are counted likewise. A percentage is null where the mean size is within the margin. Agreement between methods doesn't show that they're right.", "quantities": [{"quantity": "the threshold at 0 K of dissociative attachment, with the electron on what is lost, in eV", "methods_and_checks": ["A threshold is the least energy that an electron has to bring for the parts at rest, with no barrier or resonance calculated, and a negative one means that the step gives out energy. Single points in PySCF, in a triple-zeta basis with diffuse functions (quadruple zeta for CCSD(T)), on ωB97X-D3(BJ) structures, with a shared spin–orbit shift and, unless the value is vertical, zero-point energy. A member may never have been made. Each ion has the lowest form that any start reached. Other isomers weren't searched for, and may lie lower. Thresholds of attachment aren't checked against measurements."], "members": [{"member": "e⁻ + FeH2(CO)2 → FeH(CO)2 + H⁻ (X = H)", "note": "The methods disagree on the spin of FeH(CO)2: the doublet is lower in r²SCAN-D4 and B2GP-PLYP-D3(BJ), by up to 0.33 eV. The relaxed FeH(CO)2 is taken as the quartet in every method. In the reference determinant of B2GP-PLYP-D3(BJ), FeH(CO)2 is a mixture of spins (⟨S²⟩ is 4.09, against 3.75 for a pure quartet), which makes B2GP-PLYP-D3(BJ) less sure.", "ωB97M-V": 1.73, "PBE0-D3(BJ)": 1.87, "r²SCAN-D4": 2.01, "B2GP-PLYP-D3(BJ)": 2.22, "CCSD(T)": 1.92}, {"member": "e⁻ + FeF2(CO)2 → FeF(CO)2 + F⁻ (X = F)", "note": "The methods disagree on the spin of FeF(CO)2: the doublet is lower in r²SCAN-D4 and B2GP-PLYP-D3(BJ), by up to 0.37 eV. The relaxed FeF(CO)2 is taken as the quartet in every method. In the reference determinant of CCSD(T), FeF(CO)2 is a mixture of spins (⟨S²⟩ is 4.07, against 3.75 for a pure quartet), which makes CCSD(T) and B2GP-PLYP-D3(BJ) less sure.", "ωB97M-V": 1.37, "PBE0-D3(BJ)": 1.12, "r²SCAN-D4": 0.9, "B2GP-PLYP-D3(BJ)": 1.41, "CCSD(T)": 1.45}, {"member": "e⁻ + FeCl2(CO)2 → FeCl(CO)2 + Cl⁻ (X = Cl)", "note": "The methods disagree on the spin of FeCl(CO)2: the doublet is lower in r²SCAN-D4 and B2GP-PLYP-D3(BJ), by up to 0.22 eV. The relaxed FeCl(CO)2 is taken as the quartet in every method. In the reference determinant of B2GP-PLYP-D3(BJ), FeCl(CO)2 is a mixture of spins (⟨S²⟩ is 4.12, against 3.75 for a pure quartet), which makes B2GP-PLYP-D3(BJ) less sure.", "ωB97M-V": -0.11, "PBE0-D3(BJ)": -0.24, "r²SCAN-D4": -0.47, "B2GP-PLYP-D3(BJ)": -0.12, "CCSD(T)": -0.02}, {"member": "e⁻ + FeBr2(CO)2 → FeBr(CO)2 + Br⁻ (X = Br)", "note": "The methods disagree on the spin of FeBr(CO)2: the doublet is lower in r²SCAN-D4 and B2GP-PLYP-D3(BJ), by up to 0.14 eV. The relaxed FeBr(CO)2 is taken as the quartet in every method. In the reference determinant of B2GP-PLYP-D3(BJ), FeBr(CO)2 is a mixture of spins (⟨S²⟩ is 4.08, against 3.75 for a pure quartet), which makes B2GP-PLYP-D3(BJ) less sure.", "ωB97M-V": -0.46, "PBE0-D3(BJ)": -0.55, "r²SCAN-D4": -0.76, "B2GP-PLYP-D3(BJ)": -0.49, "CCSD(T)": -0.38}, {"member": "e⁻ + FeI2(CO)2 → FeI(CO)2 + I⁻ (X = I)", "note": "The methods disagree on the spin of FeI2(CO)2: the triplet is lower in r²SCAN-D4, by up to 0.05 eV. The relaxed FeI2(CO)2 is taken as the quintet in every method.", "ωB97M-V": -0.89, "PBE0-D3(BJ)": -0.9, "r²SCAN-D4": -1.08, "B2GP-PLYP-D3(BJ)": -0.94, "CCSD(T)": -0.8}], "agreement": {"margin": 0.05, "all methods": {"on_each_member's_sign": {"agree": 4, "disagree": 0, "too_close_to_tell": 1}, "on_each_pair's_order": {"agree": 10, "disagree": 0}}, "PBE0-D3(BJ) against ωB97M-V": {"on_each_member's_sign": {"agree": 5, "disagree": 0}, "on_each_pair's_order": {"agree": 10, "disagree": 0}, "mean_difference": -0.068, "mean_absolute_difference_as_percent_of_the_mean_size": 13.6, "mean_absolute_difference_in_changes_between_members_as_percent_of_their_mean_size": 12.7}, "r²SCAN-D4 against ωB97M-V": {"on_each_member's_sign": {"agree": 5, "disagree": 0}, "on_each_pair's_order": {"agree": 10, "disagree": 0}, "mean_difference": -0.208, "mean_absolute_difference_as_percent_of_the_mean_size": 35.1, "mean_absolute_difference_in_changes_between_members_as_percent_of_their_mean_size": 23.6}, "B2GP-PLYP-D3(BJ) against ωB97M-V": {"on_each_member's_sign": {"agree": 5, "disagree": 0}, "on_each_pair's_order": {"agree": 10, "disagree": 0}, "mean_difference": 0.088, "mean_absolute_difference_as_percent_of_the_mean_size": 13.6, "mean_absolute_difference_in_changes_between_members_as_percent_of_their_mean_size": 16.3}, "CCSD(T) against ωB97M-V": {"on_each_member's_sign": {"agree": 4, "disagree": 0, "too_close_to_tell": 1}, "on_each_pair's_order": {"agree": 10, "disagree": 0}, "mean_difference": 0.106, "mean_absolute_difference_as_percent_of_the_mean_size": 11.6, "mean_absolute_difference_in_changes_between_members_as_percent_of_their_mean_size": 3.3}}}, {"quantity": "the threshold at 0 K of dissociative ionisation, in eV", "methods_and_checks": ["A threshold is the least energy that an electron has to bring for the parts at rest, with no barrier or resonance calculated, and a negative one means that the step gives out energy. Single points in PySCF, in a triple-zeta basis with diffuse functions (quadruple zeta for CCSD(T)), on ωB97X-D3(BJ) structures, with a shared spin–orbit shift and, unless the value is vertical, zero-point energy. A member may never have been made. Each ion has the lowest form that any start reached. Other isomers weren't searched for, and may lie lower. The check that follows covers only the members that are marked as within it. On 16 measured thresholds of dissociative ionisation (of halomethanes, three hydrides and three carbonyls), ωB97M-V is off by a mean of 0.25 eV (2.1%), which passes the limit of 3% that was set beforehand, as do its trends."], "members": [{"member": "e⁻ + FeH2(CO)2 → FeH(CO)2⁺ + H + 2 e⁻ (X = H)", "note": "The quintet of FeH(CO)2⁺ lies too close to its triplet to be sure of its spin. In the reference determinant of B2GP-PLYP-D3(BJ), FeH(CO)2⁺ is a mixture of spins (⟨S²⟩ is 2.18, against 2.00 for a pure triplet), which makes B2GP-PLYP-D3(BJ) less sure. Its own record has more doubts.", "ωB97M-V": 9.81, "PBE0-D3(BJ)": 9.91, "r²SCAN-D4": 10.23, "B2GP-PLYP-D3(BJ)": 9.9, "CCSD(T)": 9.91}, {"member": "e⁻ + FeF2(CO)2 → FeF(CO)2⁺ + F + 2 e⁻ (X = F)", "ωB97M-V": 12.17, "PBE0-D3(BJ)": 12.06, "r²SCAN-D4": 12.37, "B2GP-PLYP-D3(BJ)": 12.1, "CCSD(T)": 12.26}, {"member": "e⁻ + FeCl2(CO)2 → FeCl(CO)2⁺ + Cl + 2 e⁻ (X = Cl)", "ωB97M-V": 11.17, "PBE0-D3(BJ)": 11.15, "r²SCAN-D4": 11.36, "B2GP-PLYP-D3(BJ)": 11.08, "CCSD(T)": 11.2}, {"member": "e⁻ + FeBr2(CO)2 → FeBr(CO)2⁺ + Br + 2 e⁻ (X = Br)", "ωB97M-V": 10.49, "PBE0-D3(BJ)": 10.57, "r²SCAN-D4": 10.77, "B2GP-PLYP-D3(BJ)": 10.5, "CCSD(T)": 10.59}, {"member": "e⁻ + FeI2(CO)2 → FeI(CO)2⁺ + I + 2 e⁻ (X = I)", "note": "The methods disagree on the spin of FeI2(CO)2: the triplet is lower in r²SCAN-D4, by up to 0.05 eV. The relaxed FeI2(CO)2 is taken as the quintet in every method.", "ωB97M-V": 9.77, "PBE0-D3(BJ)": 9.88, "r²SCAN-D4": 10.03, "B2GP-PLYP-D3(BJ)": 9.82, "CCSD(T)": 9.84}], "agreement": {"margin": 0.05, "all methods": {"on_each_member's_sign": {"agree": 5, "disagree": 0}, "on_each_pair's_order": {"agree": 9, "disagree": 0, "too_close_to_tell": 1}}, "PBE0-D3(BJ) against ωB97M-V": {"on_each_member's_sign": {"agree": 5, "disagree": 0}, "on_each_pair's_order": {"agree": 9, "disagree": 0, "too_close_to_tell": 1}, "mean_difference": 0.032, "mean_absolute_difference_as_percent_of_the_mean_size": 0.8, "mean_absolute_difference_in_changes_between_members_as_percent_of_their_mean_size": 9.1}, "r²SCAN-D4 against ωB97M-V": {"on_each_member's_sign": {"agree": 5, "disagree": 0}, "on_each_pair's_order": {"agree": 9, "disagree": 0, "too_close_to_tell": 1}, "mean_difference": 0.27, "mean_absolute_difference_as_percent_of_the_mean_size": 2.5, "mean_absolute_difference_in_changes_between_members_as_percent_of_their_mean_size": 8.8}, "B2GP-PLYP-D3(BJ) against ωB97M-V": {"on_each_member's_sign": {"agree": 5, "disagree": 0}, "on_each_pair's_order": {"agree": 9, "disagree": 0, "too_close_to_tell": 1}, "mean_difference": -0.002, "mean_absolute_difference_as_percent_of_the_mean_size": 0.6, "mean_absolute_difference_in_changes_between_members_as_percent_of_their_mean_size": 7.8}, "CCSD(T) against ωB97M-V": {"on_each_member's_sign": {"agree": 5, "disagree": 0}, "on_each_pair's_order": {"agree": 9, "disagree": 0, "too_close_to_tell": 1}, "mean_difference": 0.078, "mean_absolute_difference_as_percent_of_the_mean_size": 0.7, "mean_absolute_difference_in_changes_between_members_as_percent_of_their_mean_size": 2.8}}}, {"quantity": "the threshold at 0 K of dissociative attachment, with the electron on what remains, in eV", "methods_and_checks": ["A threshold is the least energy that an electron has to bring for the parts at rest, with no barrier or resonance calculated, and a negative one means that the step gives out energy. Single points in PySCF, in a triple-zeta basis with diffuse functions (quadruple zeta for CCSD(T)), on ωB97X-D3(BJ) structures, with a shared spin–orbit shift and, unless the value is vertical, zero-point energy. A member may never have been made. Each ion has the lowest form that any start reached. Other isomers weren't searched for, and may lie lower. Thresholds of attachment aren't checked against measurements."], "members": [{"member": "e⁻ + FeH2(CO)2 → FeH(CO)2⁻ + H (X = H)", "note": "In ωB97M-V, FeH(CO)2⁻ is a mixture of spins (⟨S²⟩ is 2.54, against 2.00 for a pure triplet), and no energy is corrected for that.", "ωB97M-V": 1.01, "PBE0-D3(BJ)": 0.75, "r²SCAN-D4": 0.49, "B2GP-PLYP-D3(BJ)": 1.12, "CCSD(T)": 0.78}, {"member": "e⁻ + FeF2(CO)2 → FeF(CO)2⁻ + F (X = F)", "note": "CCSD(T) is unsure, since its triples move it by 0.70 eV for this value. In ωB97M-V, FeF(CO)2⁻ is a mixture of spins (⟨S²⟩ is 2.55, against 2.00 for a pure triplet), and no energy is corrected for that.", "ωB97M-V": 3.06, "PBE0-D3(BJ)": 2.47, "r²SCAN-D4": 1.87, "B2GP-PLYP-D3(BJ)": 3.0, "CCSD(T)": 2.77}, {"member": "e⁻ + FeCl2(CO)2 → FeCl(CO)2⁻ + Cl (X = Cl)", "note": "ωB97M-V is 0.39 eV from CCSD(T) for this value, so the main value is unsure. CCSD(T) is unsure, since its triples move it by 0.70 eV for this value. Its own record has more doubts.", "ωB97M-V": 1.66, "PBE0-D3(BJ)": 1.23, "r²SCAN-D4": 0.57, "B2GP-PLYP-D3(BJ)": 1.47, "CCSD(T)": 1.28}, {"member": "e⁻ + FeBr2(CO)2 → FeBr(CO)2⁻ + Br (X = Br)", "note": "CCSD(T) is unsure, since its triples move it by 0.68 eV for this value. In ωB97M-V, FeBr(CO)2⁻ is a mixture of spins (⟨S²⟩ is 2.44, against 2.00 for a pure triplet), and no energy is corrected for that.", "ωB97M-V": 0.92, "PBE0-D3(BJ)": 0.61, "r²SCAN-D4": -0.01, "B2GP-PLYP-D3(BJ)": 0.79, "CCSD(T)": 0.6}, {"member": "e⁻ + FeI2(CO)2 → FeI(CO)2⁻ + I (X = I)", "note": "The methods disagree on the spin of FeI2(CO)2: the triplet is lower in r²SCAN-D4, by up to 0.05 eV. The relaxed FeI2(CO)2 is taken as the quintet in every method. CCSD(T) is unsure, since its triples move it by 0.62 eV for this value. Its own record has more doubts.", "ωB97M-V": 0.1, "PBE0-D3(BJ)": -0.1, "r²SCAN-D4": -0.72, "B2GP-PLYP-D3(BJ)": -0.02, "CCSD(T)": -0.2}], "agreement": {"margin": 0.05, "all methods": {"on_each_member's_sign": {"agree": 3, "disagree": 1, "too_close_to_tell": 1}, "on_each_pair's_order": {"agree": 10, "disagree": 0}}, "PBE0-D3(BJ) against ωB97M-V": {"on_each_member's_sign": {"agree": 4, "disagree": 1}, "on_each_pair's_order": {"agree": 10, "disagree": 0}, "mean_difference": -0.358, "mean_absolute_difference_as_percent_of_the_mean_size": 26.5, "mean_absolute_difference_in_changes_between_members_as_percent_of_their_mean_size": 14.3}, "r²SCAN-D4 against ωB97M-V": {"on_each_member's_sign": {"agree": 3, "disagree": 1, "too_close_to_tell": 1}, "on_each_pair's_order": {"agree": 10, "disagree": 0}, "mean_difference": -0.91, "mean_absolute_difference_as_percent_of_the_mean_size": 67.4, "mean_absolute_difference_in_changes_between_members_as_percent_of_their_mean_size": 24.2}, "B2GP-PLYP-D3(BJ) against ωB97M-V": {"on_each_member's_sign": {"agree": 4, "disagree": 0, "too_close_to_tell": 1}, "on_each_pair's_order": {"agree": 10, "disagree": 0}, "mean_difference": -0.078, "mean_absolute_difference_as_percent_of_the_mean_size": 9.0, "mean_absolute_difference_in_changes_between_members_as_percent_of_their_mean_size": 10.1}, "CCSD(T) against ωB97M-V": {"on_each_member's_sign": {"agree": 4, "disagree": 1}, "on_each_pair's_order": {"agree": 10, "disagree": 0}, "mean_difference": -0.304, "mean_absolute_difference_as_percent_of_the_mean_size": 22.5, "mean_absolute_difference_in_changes_between_members_as_percent_of_their_mean_size": 5.0}}}]}